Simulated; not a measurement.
{"formula": "CeFe4P12", "space_group": "Im-3", "property": "the elastic constants, and the bulk, shear and Young's moduli", "method": {"name": "small strains, starting from the crystal as relaxed in r²SCAN+rVV10", "program": "our DFT code", "run_in": "r²SCAN+rVV10", "as_run": ["Our DFT code strained the relaxed crystal, in r²SCAN+rVV10."], "in_general": "The cell is strained slightly along each independent direction, its atoms are relaxed, and the elastic constants are read from the stresses, in the ground state's own method and magnetic order. The moduli are Hill's means for a dense polycrystal at 0 K. They say how a perfect crystal gives at first, and nothing of when it yields or breaks. Our DFT code, VASP or ABINIT gives the forces and stresses, and our own scripts fit the constants to them. Outside our DFT code they also relax the atoms, and they correct VASP's stress for its cutoff."}, "notes": ["Our DFT code strained the relaxed crystal, in r²SCAN+rVV10."], "values": {"bulk_modulus_in_GPa": 173, "shear_modulus_in_GPa": 148, "Young's_modulus_in_GPa": 344}, "structure": {"cell": {"a": 7.745}, "sites": [["Ce", "2a", 0, 0, 0], ["Fe", "8c", 0.25, 0.25, 0.25], ["P", "24g", 0, 0.1512, 0.3513]], "relaxed_in": "r²SCAN+rVV10", "starting_structure": "a calculated one from the Materials Project"}, "notes_on_the_results": {"notes": ["Elastic constants in GPa (atoms relaxed under strains of about 1%): C₁₁ = 383, C₁₂ = 67.6, C₄₄ = 141.", "A polycrystal, by Hill's mean: bulk modulus 173 GPa, shear modulus 148 GPa, Young's modulus 344 GPa, Poisson's ratio 0.17."]}, "run_times": {"this_calculation": ["Our DFT code, r²SCAN+rVV10 relaxation in a fixed cell for the elastic constants, 2 runs (17 atoms, 6×6×6 k-mesh, 4 steps): 38 to 47 s each on 16 vCPUs (AMD EPYC)."]}}